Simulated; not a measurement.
{"material": "ZrFe₂ on 4H-SiC(000-1)", "family": "contacts to silicon carbide", "design": {"semiconductor": "4H-SiC", "face": "(000-1)", "contact": "ZrFe2"}, "name": "ZrFe₂ on 4H-SiC(000-1)", "semiconductor": "4H-SiC", "semiconductor_face": "(000-1)", "contact": "ZrFe2", "contact_structure": "relaxed from COD 1523305", "contact_space_group": "Fd-3m", "spin": "collinear, started from parallel moments", "terminating_element": null, "segregated_element": null, "method": "Periodic cells of alternating semiconductor and contact, each with two interfaces and its own orientation of the contact, which takes the strain. The learned potential PET-MAD chose each cell's endings and arrangement. Our DFT code then relaxed all but the semiconductor's middle in r²SCAN (PAW, 480 eV). A barrier joins r²SCAN's Fermi level to the bulk's HSE06 band edges through the electrostatic potential in that middle, with spin–orbit coupling in the valence edge. It is the named face's, and the interface energy is the mean of that face's and the opposite one's. The interface energy is against the bulk semiconductor and the strained contact, whose strain energy is r²SCAN's, at the chemical potentials given, which are in the middle of any range that is left free, and against the pure element for any added atoms. What any stress in that crystal adds to their difference is taken out. The comparison with measurements doesn't test that strain energy. The interface energy with no reservoir has each cell at the potentials that favour it least, of those that the two crystals allow. A relaxation has settled once its forces are under 0.12 eV/Å and the next step promises under 0.03 eV, or once they are under 0.35 eV/Å and two steps have gained under 0.03 eV.", "check_against_measurements": {"summary": "This method failed its comparison with measurements on such contacts. Against 8 published barriers of cleanly laid or reacted contacts on bare 6H-SiC, it was 0.39 eV off (root mean square), and 0.18 eV too high on average. Seven more, on oxygen-covered 3C-SiC, were 0.71 eV too low. Over all 15, the difference between two contacts was 0.51 eV off, which is worse than the 0.41 eV of predicting none, and had the right sign in only 12 of 23 pairs that differ by 0.2 eV or more. Most compounds, and interface energies, are unchecked. The calculated gaps are 0.11 to 0.14 eV under the measured ones in Hara's thesis (Kyoto University). So these values are this method's, and aren't known to be a real contact's.", "properties": {}}, "notes": ["with one cell, the barrier is that of the arrangement found, and another search could give a different one", "on this polar face the barrier is rough, as the potential's slope in the semiconductor's middle is followed in a straight line to the face", "every interface is clean and at 0 K; the search lets the outer 3 to 4 Å of each crystal mix, which for a reactive metal can take up most or all of the contact, as that may be only 11 Å thick", "the search is short and can miss the lowest arrangement, and the barriers have no image lowering or band bending", "the k-mesh is shifted to leave out the zone's centre, so states at a band's very edge aren't sampled; a negative barrier means that the Fermi level lies in the band, and its size is rough", "VASP supplied the band edges' small steps from the k-mesh to the true extrema, and the spin–orbit shift", "the search could add or remove outer atoms, so the element that meets the contact needn't be the one that usually ends this face"], "electron_barrier_eV": 1.7, "hole_barrier_eV": 1.43, "hse06_band_gap_eV": 3.14, "interface_energy_J_per_m2": 0.66, "interface_energy_with_no_reservoir_J_per_m2": 0.87, "values_are": "means over the cells", "cells_without_a_result": 0, "barrier_standard_error_eV": 0.27, "barrier_standard_error_is": "from the 0.27 eV by which such a contact's cells usually scatter", "chemical_potentials_against_the_elements_eV": {"Si": -0.36, "C": -0.36, "Zr": -0.31, "Fe": -0.15}, "cells": [{"contact_face": "(111)", "contact_strains_percent": [6.2, 6.2], "area_angstrom2": 24.6, "formula": "C28Fe12Si29Zr7", "electron_barrier_eV": 1.7, "hole_barrier_eV": 1.43, "interface_energy_J_per_m2": 0.66, "rough_electron_barrier_at_the_opposite_face_eV": 1.07, "k_mesh": [6, 6, 1], "largest_force_eV_per_angstrom": 0.277, "relaxation_settled": true, "thickest_mixed_layer_angstrom": 1.4, "contact_atoms": 19, "contact_atoms_over_3.6_angstrom_from_the_semiconductors": 7, "structure_from_the_learned_potential": {"lattice_angstrom": [[4.614, 2.664, 0.0], [-4.614, 2.664, 0.0], [3.553, -0.456, 35.522]], "species": ["Fe", "Fe", "Fe", "C", "Zr", "Zr", "Fe", "Si", "Si", "Si", "C", "C", "C", "Si", "Si", "Si", "C", "C", "C", "Si", "Si", "Si", "C", "C", "C", "Si", "Si", "Si", "C", "C", "C", "Si", "Si", "Si", "C", "C", "C", "Si", "Si", "Si", "C", "C", "C", "Si", "Si", "Si", "C", "C", "C", "Si", "Si", "Si", "C", "C", "C", "Si", "Si", "Si", "C", "C", "C", "Si", "Si", "Zr", "Fe", "Fe", "Fe", "Zr", "Fe", "Zr", "Fe", "Fe", "Fe", "Zr", "Fe", "Zr"], "cartesian_positions_angstrom": [[-2.648, 2.537, -14.533], [1.789, 2.755, -14.407], [-0.479, 1.247, -14.345], [3.346, 2.403, -13.528], [0.008, 3.506, -12.582], [1.55, 0.95, -12.459], [3.072, 3.49, -11.977], [4.587, 2.671, -10.367], [-1.525, 2.644, -10.369], [1.56, 2.695, -10.348], [-3.075, 3.556, -9.794], [0.002, 3.557, -9.78], [-1.534, 0.9, -9.727], [-3.075, 3.553, -7.875], [-0.001, 3.554, -7.865], [-1.537, 0.892, -7.842], [-1.539, 4.44, -7.262], [0.004, 1.779, -7.261], [-3.079, 1.78, -7.261], [0.004, 1.779, -5.35], [1.537, 4.442, -5.35], [-1.539, 4.439, -5.35], [1.538, 0.888, -4.728], [-1.536, 0.89, -4.732], [-0.001, 3.554, -4.729], [1.538, 0.888, -2.832], [-1.538, 0.888, -2.832], [0.0, 3.552, -2.832], [-1.538, 2.664, -2.209], [0.0, 0.0, -2.209], [1.538, 2.664, -2.209], [-1.538, 2.664, -0.315], [0.0, 0.0, -0.315], [1.538, 2.664, -0.315], [1.538, 0.888, 0.315], [-1.538, 0.888, 0.315], [0.0, 3.552, 0.315], [1.538, 0.888, 2.203], [-1.538, 0.888, 2.203], [0.0, 3.552, 2.203], [0.0, 1.776, 2.826], [1.538, 4.44, 2.826], [-1.538, 4.44, 2.826], [-0.0, 1.776, 4.722], [1.537, 4.438, 4.722], [-1.537, 4.439, 4.722], [1.538, 0.887, 5.352], [-1.538, 0.887, 5.354], [-0.0, 3.55, 5.357], [1.536, 0.886, 7.239], [-1.539, 0.886, 7.242], [-0.002, 3.549, 7.245], [1.538, 2.66, 7.866], [0.0, -0.0, 7.866], [-1.543, 2.661, 7.866], [0.005, 5.306, 9.762], [1.52, 2.663, 9.762], [-1.525, 2.673, 9.762], [-0.0, 3.547, 10.38], [-1.538, 0.884, 10.369], [-3.076, 3.547, 10.394], [-1.537, 0.886, 12.239], [1.541, 0.887, 12.298], [0.004, 3.553, 12.641], [-2.284, 2.174, 13.893], [2.342, 2.256, 13.894], [-0.049, 0.89, 13.894], [0.012, 3.547, 15.432], [-1.527, 0.883, 15.812], [-3.063, 3.547, 16.027], [-0.763, 4.915, 17.566], [-0.775, 2.224, 17.569], [1.562, 3.58, 17.573], [-3.06, 3.607, 18.899], [-0.012, 3.583, 19.371], [-1.56, 0.939, 19.878]]}, "structure_relaxed_in_r2scan": {"lattice_angstrom": [[4.614, 2.664, 0.0], [-4.614, 2.664, 0.0], [3.597, -0.23, 36.491]], "species": ["Fe", "Fe", "Fe", "C", "Zr", "Zr", "Fe", "Si", "Si", "Si", "C", "C", "C", "Si", "Si", "Si", "C", "C", "C", "Si", "Si", "Si", "C", "C", "C", "Si", "Si", "Si", "C", "C", "C", "Si", "Si", "Si", "C", "C", "C", "Si", "Si", "Si", "C", "C", "C", "Si", "Si", "Si", "C", "C", "C", "Si", "Si", "Si", "C", "C", "C", "Si", "Si", "Si", "C", "C", "C", "Si", "Si", "Zr", "Fe", "Fe", "Fe", "Zr", "Fe", "Zr", "Fe", "Fe", "Fe", "Zr", "Fe", "Zr"], "cartesian_positions_angstrom": [[-2.656, 2.387, -14.698], [1.67, 2.553, -14.761], [-0.407, 1.037, -14.54], [3.159, 1.987, -13.846], [-0.006, 3.556, -12.683], [1.536, 0.946, -12.436], [2.97, 3.565, -12.481], [4.565, 2.664, -10.404], [-1.513, 2.612, -10.418], [1.572, 2.72, -10.391], [-3.072, 3.554, -9.814], [-0.003, 3.551, -9.768], [-1.532, 0.889, -9.681], [-3.076, 3.556, -7.899], [-0.011, 3.552, -7.871], [-1.533, 0.888, -7.827], [-1.546, 4.434, -7.241], [0.01, 1.781, -7.247], [-3.084, 1.781, -7.27], [0.005, 1.776, -5.351], [1.532, 4.441, -5.369], [-1.544, 4.435, -5.345], [1.535, 0.879, -4.72], [-1.542, 0.892, -4.728], [0.001, 3.553, -4.723], [1.538, 0.888, -2.832], [-1.538, 0.888, -2.832], [0.0, 3.552, -2.832], [-1.538, 2.664, -2.209], [0.0, 0.0, -2.209], [1.538, 2.664, -2.209], [-1.538, 2.664, -0.315], [0.0, 0.0, -0.315], [1.538, 2.664, -0.315], [1.538, 0.888, 0.315], [-1.538, 0.888, 0.315], [0.0, 3.552, 0.315], [1.538, 0.888, 2.203], [-1.538, 0.888, 2.203], [0.0, 3.552, 2.203], [0.0, 1.776, 2.826], [1.538, 4.44, 2.826], [-1.538, 4.44, 2.826], [-0.004, 1.774, 4.726], [1.538, 4.44, 4.726], [-1.541, 4.442, 4.726], [1.536, 0.889, 5.35], [-1.541, 0.888, 5.354], [-0.002, 3.552, 5.338], [1.536, 0.889, 7.244], [-1.538, 0.888, 7.246], [0.001, 3.552, 7.231], [1.535, 2.667, 7.856], [-0.0, -0.004, 7.857], [-1.535, 2.667, 7.853], [0.007, 5.313, 9.758], [1.521, 2.671, 9.757], [-1.524, 2.668, 9.755], [-0.003, 3.553, 10.374], [-1.537, 0.883, 10.348], [-3.069, 3.553, 10.363], [-1.532, 0.887, 12.227], [1.534, 0.89, 12.242], [-0.002, 3.55, 12.642], [-2.31, 2.222, 13.998], [2.308, 2.216, 13.999], [0.007, 0.889, 14.004], [0.007, 3.557, 15.56], [-1.534, 0.89, 15.978], [-3.068, 3.556, 16.416], [-0.768, 4.894, 17.983], [-0.768, 2.205, 17.974], [1.547, 3.56, 17.979], [-3.071, 3.586, 19.471], [-0.0, 3.555, 19.917], [-1.535, 0.93, 20.573]]}}], "notes_on_the_results": {"notes": ["the search could add or remove atoms at the chemical potentials given, as if from a reservoir, and the interface energy includes what that gained; had the two crystals been their only source, with pure elements left over, the same cells would give 0.87 J/m², or less if those elements reacted in turn", "the learned potential has this contact's own cell up to 4% from r²SCAN's, so its choice of cells is less sure", "the learned potential has no spin; in r²SCAN the moments were started parallel, and some may have turned over; no other start was tried, though another order may lie lower, and the real crystal may be antiferromagnetic or nonmagnetic"]}, "run_times": ["structure search with the learned potential PET-MAD, 2 runs (76 to 196 atoms): 338 to 1,378 s each on 16 vCPUs (AMD EPYC).", "r²SCAN relaxation in our DFT code (76 atoms): 532 s on 16 vCPUs (Intel Xeon).", "r²SCAN single point in our DFT code (76 atoms): 472 s on 16 vCPUs (Intel Xeon).", "r²SCAN relaxation of the bulk contact, strained and unstrained, in our DFT code (6 atoms): 146 s on 4 vCPUs (AMD EPYC)."]}